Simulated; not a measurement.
{"formula": "C14H10O4N2", "space_group": "P-1", "property": "effective masses", "method": {"name": "r²SCAN+rVV10 without spin–orbit coupling or phonons, as the bare bands' conductivity masses, averaged over each edge's carriers at 300 K", "program": "The DFT code and BoltzTraP2 26.3.1"}, "notes": ["A carrier's mass is the harmonic mean over directions.", "The distance to the next band is the least at one k-point, among the states within 0.1 eV of the edge.", "A density-of-states mass gives the effective density of states at 300 K, and can lie under the conductivity mass where a band isn't parabolic.", "Values are capped at 50 mₑ. A heavier mass is only rough, and the interpolation's noise can make it far too light.", "Coordinates of k are in the reciprocal axes of the conventional cell."], "caution": "Some of these results are doubtful; see the notes after them.", "structure": {"cell": {"a": 3.623, "b": 6.133, "c": 12.697, "alpha": 79, "beta": 88.36, "gamma": 86.21}, "sites": [["C", "2i", 0.0492, 0.4522, 0.2315], ["C", "2i", 0.0986, 0.5626, 0.1258], ["C", "2i", 0.1326, 0.5537, 0.3155], ["C", "2i", 0.238, 0.7751, 0.104], ["C", "2i", 0.2725, 0.7645, 0.2941], ["C", "2i", 0.3259, 0.8746, 0.1879], ["C", "2i", 0.3712, 0.8714, 0.3831], ["H", "2i", 0.061, 0.711, 0.7538], ["H", "2i", 0.0932, 0.4701, 0.3977], ["H", "2i", 0.2771, 0.8565, 0.0213], ["H", "2i", 0.3567, 0.8467, 0.5365], ["H", "2i", 0.4373, 0.0377, 0.1728], ["O", "2i", 0.2724, 0.7672, 0.479], ["O", "2i", 0.4643, 0.9548, 0.632], ["N", "2i", -0.0011, 0.5555, 0.9529]], "relaxed_in": "r²SCAN+rVV10", "starting_structure": "a measured one from the Crystallography Open Database"}, "values": {"electron_mass_mₑ": 2.5, "electron_masses_by_direction_mₑ": {"at 5° from [011]": 1.2, "at 6° from the normal to the bc plane": 3.4, "at 22° from the normal to the ac plane": 13}, "electron_density_of_states_mass_mₑ": 3.0, "effective_density_of_conduction_states_at_300_K_per_cm3": 1.3e+20, "conduction_bottom_at": "zone-boundary point k = (0.5, 0.5, 0.5)", "distance_to_the_next_conduction_band_eV": 1.47, "hole_mass_mₑ": 17, "hole_masses_by_direction_mₑ": {"along [110]": 6.2, "at 28° from [1−10]": "over 50", "normal to the ab plane": "over 50"}, "hole_density_of_states_mass_mₑ": 14, "effective_density_of_valence_states_at_300_K_per_cm3": 1.3e+21, "valence_top_at": "zone-boundary point k = (0.5, 0, 0)", "distance_to_the_next_valence_band_eV": 0.26}, "ground_state": {"method": "r²SCAN+rVV10", "program": "dft", "energy_above_hull_meV_per_atom": 247, "magnetic_order": "none"}, "notes_on_the_results": {"notes": ["Holes, whose edge lies at the zone-boundary point k = (0.5, 0, 0): 6.16 mₑ along [110], 60 at 28° from [1−10] and 3300 normal to the ab plane, with a harmonic mean of 16.7. Their density-of-states mass, with all bands and valleys, is 13.8 mₑ. At the edge's own wavevector, the next band lies 0.72 eV lower. Among the states within 0.1 eV of the edge, that vertical distance falls to about 0.26 eV.", "HSE06 puts the valence top at zone-boundary point k = (0, 0, 0.5), so the holes' masses may differ from these.", "The remaining notes are on the crystal's structure and ground state.", "Its volume ends 7% smaller than in the measured structure from which it began. The calculation leaves out thermal and zero-point expansion.", "In our tests on crystals of molecules, so narrow a gap in r²SCAN+rVV10 was typically 25 to 40% narrower than HSE06's, which may itself be too narrow."], "on_the_method": {"known_error": "We have no test on crystals of molecules or on bands as narrow as its holes', whose masses depend strongly on the functional, and whose real carriers often hop as small polarons."}}, "run_times": {"this_property": ["r²SCAN+rVV10 single point with band energies, 5 runs (30 atoms, 40 k-points): from 7 s (bands at 202 k-points) to 24 s (bands at 320 k-points) on 16 vCPUs, summing to 77 s.", "BoltzTraP2, band interpolation and Boltzmann transport (30 atoms, 3 bands, 571 irreducible k-points): 7 s on 4 vCPUs (Intel Xeon).", "Together these used 21 vCPU-minutes."]}}